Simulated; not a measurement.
{"formula": "Li2Ca3PuO6", "space_group": "C2/m", "property": "refractive index and optical absorption", "method": {"name": "r²SCAN by independent particles, moved to HSE06's gap, without excitons, local fields, phonons or spin–orbit coupling", "program": "dft", "known_error": "We have no test on magnets, and in our tests on 54 other crystals with direct gaps over 1.2 eV, it missed the refractive index measured below the gap by 3% on average."}, "notes": ["Spin–orbit coupling, which is left out, splits a partly filled f shell, and may change the gap and this spectrum markedly.", "The onsets share the error of HSE06's gap. We have no test on such magnets, and in our tests on four magnetic dioxides of actinides HSE06 missed the measured gap by 0.3 eV on average.", "The remaining notes are on the crystal's structure and ground state.", "A partly filled 5f shell has several states in r²SCAN, and a calculation can end in one that is up to 0.1 eV per atom above the lowest, with another gap and another ranking of the magnetic orders.", "r²SCAN puts the filled 5f levels of plutonium too high and the empty ones too low, so the real gap may be much wider than r²SCAN's, as it was by 1.5 to 2 eV in our tests of three dioxides.", "r²SCAN can choose the wrong magnetic order, or give one to a crystal that really has none."], "caution": "Some of these results are doubtful; see the notes after them.", "values": {"refractive_index_at_long_wavelengths": 1.84, "electronic_permittivity": 3.4, "refractive_index_at_589_nm": 1.87, "refractive_index_at_589_nm_by_polarisation": {"along b": 1.84, "at 4° from a": 1.86, "nearly perpendicular to the ab plane": 1.91}, "birefringence_at_long_wavelengths": 0.061, "birefringence_at_589_nm": 0.068, "abbe_number": 43, "onset_of_direct_absorption_at_1_per_μm_eV": 3.65, "onset_above_band_gap_eV": 0.0, "onset_of_direct_absorption_at_10_per_μm_eV": 5.77, "direct_absorption_at_589_nm_per_μm": 0, "efficiency_of_an_ideal_solar_cell_0.5_μm_thick_by_direct_absorption_percent": 0.4}, "structure": {"cell": {"a": 5.714, "b": 9.93, "c": 5.735, "beta": 108.74}, "sites": [["Li", "4g", 0, 0.1639, 0], ["Ca", "2c", 0, 0, 0.5], ["Ca", "4h", 0, 0.3251, 0.5], ["Pu", "2b", 0, 0.5, 0], ["O", "4i", 0.2668, 0, 0.2467], ["O", "8j", 0.2434, 0.3415, 0.2459]], "relaxed_in": "r²SCAN", "starting_structure": "a calculated one from the Alexandria database"}, "ground_state": {"method": "r²SCAN", "program": "dft", "energy_above_hull_meV_per_atom": 65, "magnetic_order": "antiferromagnetic"}, "notes_on_the_results": {"notes": ["Every transition is moved up by 2.27 eV, which makes the least direct gap 3.65 eV, as in HSE06. That is also its band gap, to within 0.02 eV.", "The transition across r²SCAN's least direct gap is forbidden or nearly so: its Kane energy 2|p|²/m is under 0.01 eV. No transition at that point up to 3.0 eV higher has a mean Kane energy of 1 eV.", "Some polarisation reaches 1 per μm at 3.65 eV, but from 4.93 to 5.24 eV none does, and only at 5.48 eV do they all. The first polarisation lies at 31° from c and the last at 31° from c, 62° apart. In between, the strongest absorption falls back to 0.00 per μm, at 5.11 eV.", "Up to 11 eV, the mean ε₂, smoothed by 0.1 eV, has peaks of 3.4 at 7.8 eV and 3.3 at 9.4 eV.", "The shift exceeds the gap that it corrects, so the strength of the absorption near the edge is uncertain. Where that absorption is strong, the index is uncertain too, even at long wavelengths. In a magnet one shift for all transitions is crude, and those within an ion's own shell, which colour many such crystals, are missing. With Pu, spin–orbit coupling could lower the edge by anything from almost nothing to about 1.2 eV, and no value from this spectrum is corrected for that. If p, d or f levels of Pu form a band edge, spin–orbit coupling mixes them, which can brighten a weak or forbidden transition, though not one that parity forbids, and can shrink the spread between polarisations. r²SCAN misplaces the f levels of Pu, so the transitions from or to them are unreliable.", "A weaker band lies below the main absorption, and the onset at 1 per μm may be either's.", "The remaining notes are on the crystal's structure and ground state.", "The ground state's moments on plutonium are the spins alone, without the orbital moments that spin–orbit coupling brings. The real moments on plutonium, and their order, may be quite different, or they may vanish."]}, "run_times": {"this_property": ["HSE06 single point with band energies, 2 runs (24 atoms, 30 k-points, bands at 5 k-points, spin-polarised): 8.6 to 9.2 min each on 16 vCPUs (Intel Xeon).", "PBEsol+U single point, 2 runs (24 atoms, 8 k-points, spin-polarised): 12 to 26 s each on 4 vCPUs (Intel Xeon).", "PBEsol+U search for the lowest filling of the orbitals (24 atoms, 8 k-points, spin-polarised, light settings): 47 s on 4 vCPUs (Intel Xeon).", "r²SCAN single point with independent-particle optics, 2 runs (24 atoms, 147 k-points, spin-polarised): 1.9 min (1 k-point for the optics, 85 empty bands) and 26 min (123 empty bands, k·p interpolation between the k-points) on 16 vCPUs (Intel Xeon).", "Together these used 12 vCPU-hours."]}}